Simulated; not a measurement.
{"formula": "Ti3AuC", "space_group": "P2_1/m", "property": "electric field gradients and quadrupole couplings", "method": {"name": "r²SCAN", "program": "dft", "known_error": "These runs use's own PAW data, which differ from the ground state's."}, "notes": ["The gradients are for atoms at rest. Vzz is the tensor's principal value of largest size. A coupling is the size of eQVzz/h, for the isotope's tabulated quadrupole moment Q (Stone, IAEA, INDC(NDS)-0833, 2021). A site's number counts its element's sites in the structure's order.", "Spin–orbit coupling is left out, which can move the gradients at and beside Au. In our tests it moved some heavy elements' by next to nothing, and Bi's in Bi₂Se₃ by over half."], "caution": "Some of these results are doubtful; see the notes after them.", "structure": {"cell": {"a": 6.039, "b": 3.101, "c": 8.396, "beta": 110.95}, "sites": [["Ti", "2e", 0.0522, 0.25, 0.3754], ["Ti", "2e", 0.3046, 0.25, 0.9074], ["Ti", "2e", 0.5593, 0.25, 0.3354], ["Au", "2e", 0.8126, 0.25, 0.8634], ["C", "2e", 0.1955, 0.25, 0.6404]], "relaxed_in": "r²SCAN", "starting_structure": "a calculated one from the Alexandria database"}, "values": {"sites": {"Ti1": {"Vzz_1e21_V_per_m2": 1.68, "asymmetry": 0.25, "isotope": "49Ti", "quadrupole_coupling_size_MHz": 10.1, "highest_NQR_line_MHz": 2.14}, "Ti2": {"Vzz_1e21_V_per_m2": -4.6, "asymmetry": 0.94, "isotope": "49Ti", "quadrupole_coupling_size_MHz": 27.4, "highest_NQR_line_MHz": 5.33}, "Ti3": {"Vzz_1e21_V_per_m2": 3.58, "asymmetry": 0.27, "isotope": "49Ti", "quadrupole_coupling_size_MHz": 21.4, "highest_NQR_line_MHz": 4.55}, "Au": {"Vzz_1e21_V_per_m2": -17.1, "asymmetry": 0.49, "Vzz_axis": "at 69° to its shortest bond (to Ti)", "isotope": "197Au", "quadrupole_coupling_size_MHz": 227, "highest_NQR_line_MHz": 118}, "C": {"Vzz_1e21_V_per_m2": -0.38, "asymmetry": 0.7}}}, "ground_state": {"method": "r²SCAN", "program": "dft", "energy_above_hull_meV_per_atom": 75, "magnetic_order": "none"}, "notes_on_the_results": {"notes": ["By Löwdin's projections in the DFT code, Au's d orbitals hold 9.56 electrons, and dxy + dx²−y² − (dxz + dyz)/2 − dz² is +0.04, with z along the axis of Vzz. These counts move charge from anions to cations, so they compare only between sites with like neighbours, and to about 0.03 electron. A positive imbalance makes Vzz more positive, but uneven p orbitals, which aren't counted, often outweigh it.", "The gradient at Au is less sure than the known error says. Those of linear gold(I) were 11 to 38% too small, and those of square-planar gold(III) up to 1.9 mm/s off, most of all where the measured one is near zero.", "At Ti1, Ti2, Ti3 and C, a coarser mesh of k-points may change the gradient by up to a quarter, or by 0.04 × 10²¹ V/m² where it is small.", "Where the asymmetry is near 1, Vzz's sign and axis say little.", "The remaining notes are on the crystal's structure and ground state.", "The crystal lies 75 meV per atom above another structure of this formula, one from Alexandria in space group Pm-3m."]}, "run_times": {"this_property": ["r²SCAN single point with electric field gradients (10 atoms, 2,688 k-points): 95 s on 16 vCPUs (Intel Xeon).", "r²SCAN single point with electric field gradients on a coarser k-mesh as a check (10 atoms, 1,260 k-points): 2.6 min on 4 vCPUs (Intel Xeon).", "r²SCAN single point (10 atoms, 630 k-points): 25 s on 16 vCPUs (Intel Xeon).", "Together these used 43 vCPU-minutes."]}}